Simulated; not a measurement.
{"formula": "Sr7LaFe8O24", "space_group": "Pm-3m", "property": "magnetic ground state among collinear orders", "method": {"name": "r²SCAN+U (U = 2.5 eV on Fe)", "program": "dft", "known_error": "On oxides and halides with a U in our tests, it told rightly whether a magnet has a net moment or is an antiferromagnet in 158 of 184, missed measured ordered moments by 0.3 μB on average, and gave an order to 10 of 11 that really have none. Its competing phases and elements may have used any of our builds. Put on one zero, their energies agreed within 0.13 meV per atom in nine of ten, but about one magnetic run in fifty ended in another state."}, "notes": ["The moments are spins alone, and a site's is that within a sphere whose radius is about 0.4 of its atom's shortest bond.", "A label such as O1 counts that element's sites, in the structure's order.", "The polarisation is averaged over about 0.1 eV."], "caution": "Some of these results are doubtful; see the notes after them.", "values": {"magnetic_order": "ferromagnetic", "kind_of_order_is_decided_in_this_method": true, "net_moment_μB_per_formula_unit": 33.0, "magnetisation_T": 0.84, "site_moments_μB": {"Fe": 3.56, "O1": 0.09, "O2": 0.06}, "spin_polarisation_at_fermi_level_percent": 100, "whole_band_gap_of_the_insulating_spin_eV": 1.24, "list_of_orders": [{"order": "parallel spins", "energy_meV_per_magnetic_atom": 0}, {"order": "spins opposed in 1/3 of the Fe–Fe pairs at 3.85 Å and none at 3.87 Å", "energy_meV_per_magnetic_atom": 11.9}, {"order": "spins opposed in none of the Fe–Fe pairs at 3.85 Å and 1/3 at 3.87 Å", "energy_meV_per_magnetic_atom": 16.8}, {"order": "spins opposed in 2/3 of the Fe–Fe pairs at 3.85 Å and none at 3.87 Å", "energy_meV_per_magnetic_atom": 35}, {"order": "spins opposed in all of the Fe–Fe pairs at 3.85 Å and all at 3.87 Å", "energy_meV_per_magnetic_atom": 327}]}, "structure": {"cell": {"a": 7.72}, "sites": [["Sr", "1a", 0, 0, 0], ["Sr", "3c", 0, 0.5, 0.5], ["Sr", "3d", 0.5, 0, 0], ["La", "1b", 0.5, 0.5, 0.5], ["Fe", "8g", 0.2492, 0.2492, 0.2492], ["O", "12i", 0, 0.2509, 0.2509], ["O", "12j", 0.5, 0.2543, 0.2543]], "relaxed_in": "r²SCAN+U (U = 2.5 eV on Fe)", "starting_structure": "a guess, made by putting other elements into another crystal's structure, and relaxing or resizing it with learned potentials"}, "ground_state": {"method": "r²SCAN+U", "program": "dft", "energy_above_hull_meV_per_atom": 0}, "notes_on_the_results": {"notes": ["By their coarse meshes of k-points, the list's energies can be several meV off.", "The pairs that O bridges at over 140° are Fe–O–Fe at 3.85 Å (179°) and 3.87 Å (177°).", "This is the lowest state found from 21 collinear starts. The list's distances and energies, per Fe, are from rougher runs with fewer k-points, on the structure relaxed from parallel spins. With the two compared states relaxed and with the full k-points, the best other state lies 16.1 meV per Fe higher. The best other state turns over less often than the simplest orders do, as with two layers up and two down, or unevenly, as with one spin in four. Against parallel spins, the lowest of the simplest lies at +85 meV per Fe with the full k-points. The list leaves out further states, from +39 up.", "The Fe ions lie on a symmetry axis and, by a rough count from the net moment, may have their d level partly filled, and no run started from a Jahn–Teller distortion that alternates from ion to ion. So r²SCAN+U could have missed a gap that needs such a distortion, or an order of the orbitals or charges.", "The electrons with a U may settle in several states, and this is the lowest that a search found in this cell.", "It is a half-metal, with its gap in the minority spin.", "The crystal comes out as a metal with its U, which suits insulators: a U favours moments, and an order of charges or orbitals that would open a gap can be missed."]}}